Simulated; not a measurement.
{"material": "amorphous SiO₂/largely crystalline HfO₂ with an oxide layer of 75% Rb and 25% Nb", "family": "dipole layers between amorphous silica and largely crystalline hafnia", "design": {"dopant": "Nb", "codopant": "Rb", "share": 75}, "added_cations_1e14_per_cm2": {"Nb": 1.81, "Rb": 5.44}, "method": "Learned potentials made this structure. NEP89 quenched the two films, and PET-MAD relaxed them, and then, with every mass set to 25 u, melted the middle of the stack at 5000 K, held it at 3200 K for 4.5 ps, cooled it to 1400 K in 9 ps and then to 100 K, and relaxed it. r²SCAN at 500 eV (PAW, Γ point, dipole correction) then relaxed it for up to 12 steps, towards 0.12 eV/Å. Atoms tagged 0 stayed where the potentials put them, and those tagged 2 moved as one body. The undoped stacks' and crystalline oxides' values were calculated beforehand in the DFT code, with the same PAW files. A threshold shift is the vacuum step of a blank, which is the same stack with a layer of HfO₂, less this stack's.", "check_against_measurements": "This method missed its check: for six elements, differences between mean shifts were 0.32 V off, where 0.25 was allowed and predicting no change gives 0.44. That supports a large change's direction, and not its size. The other quantities are unchecked. No measured shift was compared for Nb. No measured shift was compared for Rb.", "limits": "There is no silicon channel, gate metal or fixed charge, and the layer was put at the interface by hand. The potentials have no explicit long-range electrostatics. PET-MAD's energies favour large dipoles more than r²SCAN's do, so it probably exaggerates differences between layers. The slab's free faces can set its gap. The melt's height is fixed by an assumed volume for each oxide, which the added thickness mostly repeats.", "note": "This is one small glass. Its step scatters from glass to glass by 0.6 to 1.2 V, depending on the layer, so only the mean of many is a prediction. A state's shares are as the DFT code divides it among the atoms, and another division would give other shares.", "zero_of_the_shifts": "The blank only adds HfO₂ to HfO₂, which should shift nothing, yet its vacuum step lies 0.26 ± 0.05 V from that of the stack with no layer, for an unknown cause. So the zero of these shifts is unsure by about that much, and those from the blank were mostly more negative than the measured ones.", "threshold_shift_of_all_cells_V": {"mean": -1.664, "standard_error": 0.115, "cells": 126, "mean_from_the_stack_with_no_layer": -1.396}, "r2SCAN": {"vacuum_step_hafnia_less_silica_eV": 2.131, "slab_gap_eV": 1.435, "highest_filled_state_shares": {"O": 0.93, "Si": 0.0, "Hf": 0.04, "Rb": 0.03, "Nb": 0.0}, "lowest_empty_state_shares": {"O": 0.73, "Si": 0.25, "Hf": 0.0, "Rb": 0.02, "Nb": 0.0}, "threshold_shift_V": -3.421, "largest_force_left_eV_per_angstrom": 0.102, "dopants": {"Nb": {"effective_coordination_number": 4.61, "oxygen_bond_angstrom": 1.921, "share_of_its_oxygens_on_Si": 0.0, "share_of_its_oxygens_on_Hf": 0.82}, "Rb": {"effective_coordination_number": 5.42, "oxygen_bond_angstrom": 2.882, "share_of_its_oxygens_on_Si": 0.1, "share_of_its_oxygens_on_Hf": 0.81}}, "Si_O_Si_bridges": 48, "oxygens_on_one_Si": 0, "O_O_bonds": 0}, "structure_from_the_learned_potentials": {"cell_angstrom": [10.5, 10.5, 30.0], "elements": "O Si O Si O O O Si Si Si Si O O O O O O O Si O O O O O O O O Si Si O O O Si Si Si Si O O O O O Si O Si Si O O Si O O O Si Si Si O O Si O O O O O O O O O O Si Si O O Si O O O Hf Hf O O O O Hf Hf O O Hf O O O Hf Hf O Hf O O O O O O Hf Hf Hf O Hf Hf O O O O O O O O O Hf Hf Hf O O O O Hf Hf O O O Hf O O Hf O Hf Hf O Hf O O O O Hf O O O O O Rb O Nb O O Nb Rb Rb O Rb O Rb Rb O O", "tags": "0001110010001000011100110010001011000011000011100001111111001111101111101221112211222212211111211122221112111111111222212222221111212121221222221111111111111111", "positions_angstrom": [[5.39, 8.342, 6.0], [2.246, 3.444, 6.084], [2.34, 6.485, 8.068], [2.351, 9.002, 11.721], [9.036, 5.289, 10.83], [6.185, 9.31, 12.801], [1.194, 2.421, 5.366], [0.856, 8.887, 6.582], [7.697, 4.619, 10.215], [4.861, 2.137, 6.698], [2.404, 6.354, 6.439], [0.125, 1.775, 7.691], [9.744, 9.408, 10.466], [1.341, 10.381, 6.145], [5.27, 7.155, 8.316], [6.27, 3.005, 6.71], [5.158, 4.375, 8.559], [3.071, 3.885, 9.915], [1.71, 1.387, 11.335], [5.569, 6.743, 12.826], [3.773, 2.955, 5.791], [7.704, 4.504, 8.594], [8.745, 10.059, 12.806], [3.809, 5.048, 12.064], [3.962, 6.274, 6.07], [1.108, 8.76, 8.18], [2.339, 8.094, 10.38], [6.443, 4.4, 7.563], [5.823, 9.786, 6.614], [7.312, 9.922, 6.025], [7.384, 10.432, 10.597], [1.628, 7.661, 5.844], [5.422, 5.284, 12.11], [6.342, 2.686, 11.728], [0.986, 2.712, 8.671], [5.941, 8.342, 9.171], [6.418, 5.698, 6.571], [5.719, 9.681, 8.242], [2.68, 0.09, 11.503], [3.424, 9.696, 19.552], [4.353, 1.982, 8.25], [0.433, 1.247, 6.188], [5.031, 0.62, 6.14], [8.786, 10.09, 6.578], [10.133, 9.964, 11.948], [5.216, 8.322, 10.612], [3.595, 8.486, 12.655], [1.553, 7.498, 9.082], [9.752, 8.802, 6.314], [9.444, 0.815, 5.726], [1.853, 4.984, 5.749], [2.606, 4.164, 11.433], [0.061, 5.198, 10.289], [5.15, 8.21, 12.217], [0.246, 0.969, 11.895], [2.345, 2.689, 12.105], [7.251, 10.391, 12.22], [5.122, 2.563, 10.678], [0.121, 3.906, 9.319], [8.699, 10.322, 8.193], [7.564, 8.199, 9.358], [6.355, 5.406, 10.767], [6.01, 3.911, 12.8], [0.3, 6.631, 9.611], [1.591, 1.71, 9.777], [2.088, 3.343, 7.683], [1.205, 4.983, 11.445], [8.389, 9.596, 9.588], [4.406, 3.178, 9.327], [7.652, 3.129, 10.892], [6.667, 1.368, 12.608], [5.295, 6.881, 6.714], [6.207, 0.617, 16.151], [7.791, 0.562, 24.63], [7.463, 9.312, 22.816], [5.247, 5.795, 20.443], [4.198, 2.803, 20.616], [0.951, 7.622, 21.019], [10.232, 0.567, 24.579], [4.934, 9.318, 22.62], [9.886, 3.336, 16.786], [7.597, 10.147, 17.274], [1.1, 4.062, 23.105], [2.54, 4.061, 24.632], [4.981, 7.567, 24.578], [8.936, 5.812, 24.205], [8.837, 3.346, 19.905], [7.791, 4.062, 24.634], [2.213, 2.312, 22.817], [5.125, 9.224, 20.433], [7.633, 7.553, 18.888], [0.926, 0.428, 21.016], [7.342, 1.923, 20.154], [2.512, 2.092, 19.923], [2.541, 0.561, 24.631], [6.03, 0.549, 21.01], [6.232, 6.076, 18.777], [8.958, 0.796, 20.635], [7.463, 2.314, 22.818], [3.685, 5.812, 24.206], [3.686, 9.311, 24.205], [6.35, 4.064, 23.106], [9.111, 0.276, 16.065], [10.298, 5.979, 20.391], [5.485, 2.256, 17.094], [2.213, 9.312, 22.817], [3.87, 7.377, 20.344], [6.321, 7.592, 20.969], [4.434, 3.387, 15.979], [0.699, 4.12, 20.958], [2.951, 7.476, 17.579], [1.464, 0.171, 16.653], [6.186, 3.963, 21.038], [1.164, 6.216, 18.978], [0.118, 2.216, 20.425], [1.099, 0.562, 23.106], [8.937, 2.313, 24.207], [10.232, 4.068, 24.575], [10.186, 2.319, 22.621], [8.977, 7.57, 20.51], [7.791, 7.562, 24.631], [1.1, 7.562, 23.103], [8.936, 9.312, 24.206], [2.54, 7.561, 24.629], [10.184, 9.321, 22.619], [10.184, 5.821, 22.62], [10.024, 9.418, 20.407], [6.222, 9.224, 18.791], [8.872, 9.371, 18.746], [2.249, 0.548, 18.589], [2.213, 5.811, 22.817], [8.522, 3.979, 17.983], [6.35, 7.562, 23.105], [6.984, 3.778, 16.854], [6.35, 0.562, 23.105], [9.002, 5.848, 18.605], [7.463, 5.811, 22.819], [10.232, 7.567, 24.576], [1.024, 9.205, 18.94], [3.686, 2.311, 24.207], [4.935, 2.318, 22.623], [4.981, 4.066, 24.578], [4.981, 0.564, 24.577], [4.934, 5.821, 22.621], [7.648, 1.534, 18.261], [4.356, 9.209, 16.265], [3.741, 1.176, 17.499], [0.061, 1.415, 16.413], [0.572, 2.017, 14.812], [0.434, 1.69, 18.484], [2.319, 7.745, 19.234], [0.011, 8.069, 16.543], [8.365, 2.938, 14.45], [5.442, 2.439, 19.17], [3.205, 1.48, 14.601], [0.867, 8.99, 12.45], [5.473, 5.869, 16.137], [2.258, 4.197, 17.598], [3.698, 4.593, 20.136], [7.578, 8.122, 16.897]]}, "structure_after_r2SCAN": {"cell_angstrom": [10.5, 10.5, 30.0], "elements": "O Si O Si O O O Si Si Si Si O O O O O O O Si O O O O O O O O Si Si O O O Si Si Si Si O O O O O Si O Si Si O O Si O O O Si Si Si O O Si O O O O O O O O O O Si Si O O Si O O O Hf Hf O O O O Hf Hf O O Hf O O O Hf Hf O Hf O O O O O O Hf Hf Hf O Hf Hf O O O O O O O O O Hf Hf Hf O O O O Hf Hf O O O Hf O O Hf O Hf Hf O Hf O O O O Hf O O O O O Rb O Nb O O Nb Rb Rb O Rb O Rb Rb O O", "tags": "0001110010001000011100110010001011000011000011100001111111001111101111101221112211222212211111211122221112111111111222212222221111212121221222221111111111111111", "positions_angstrom": [[5.39, 8.342, 6.0], [2.246, 3.444, 6.084], [2.34, 6.485, 8.068], [2.373, 8.994, 11.706], [9.049, 5.301, 10.816], [6.192, 9.326, 12.8], [1.194, 2.421, 5.366], [0.856, 8.887, 6.582], [7.714, 4.614, 10.225], [4.861, 2.137, 6.698], [2.404, 6.354, 6.439], [0.125, 1.775, 7.691], [9.763, 9.42, 10.454], [1.341, 10.381, 6.145], [5.27, 7.155, 8.316], [6.27, 3.005, 6.71], [5.158, 4.375, 8.559], [3.098, 3.864, 9.923], [1.736, 1.384, 11.368], [5.608, 6.754, 12.8], [3.773, 2.955, 5.791], [7.704, 4.504, 8.594], [8.768, 10.028, 12.797], [3.84, 5.044, 12.06], [3.962, 6.274, 6.07], [1.108, 8.76, 8.18], [2.362, 8.082, 10.355], [6.443, 4.4, 7.563], [5.823, 9.786, 6.614], [7.312, 9.922, 6.025], [7.396, 10.428, 10.601], [1.628, 7.661, 5.844], [5.452, 5.283, 12.128], [6.396, 2.695, 11.758], [0.986, 2.712, 8.671], [5.941, 8.342, 9.171], [6.418, 5.698, 6.571], [5.719, 9.681, 8.242], [2.693, 0.071, 11.436], [4.47, 9.702, 19.864], [4.353, 1.982, 8.25], [0.433, 1.247, 6.188], [5.031, 0.62, 6.14], [8.786, 10.09, 6.578], [10.165, 9.946, 11.955], [5.238, 8.334, 10.609], [3.608, 8.468, 12.628], [1.553, 7.498, 9.082], [9.752, 8.802, 6.314], [9.444, 0.815, 5.726], [1.853, 4.984, 5.749], [2.636, 4.151, 11.45], [0.078, 5.196, 10.298], [5.164, 8.212, 12.22], [0.273, 0.954, 11.932], [2.381, 2.682, 12.11], [7.278, 10.39, 12.232], [5.182, 2.548, 10.679], [0.121, 3.906, 9.319], [8.699, 10.322, 8.193], [7.57, 8.208, 9.328], [6.372, 5.396, 10.764], [6.039, 3.912, 12.802], [0.304, 6.622, 9.591], [1.561, 1.727, 9.801], [2.088, 3.343, 7.683], [1.236, 4.981, 11.428], [8.398, 9.597, 9.601], [4.438, 3.164, 9.356], [7.69, 3.121, 10.883], [6.724, 1.371, 12.624], [5.295, 6.881, 6.714], [7.291, 0.636, 16.376], [8.91, 0.567, 24.903], [8.582, 9.317, 23.089], [6.338, 5.792, 20.742], [5.254, 2.806, 20.925], [2.078, 7.62, 21.281], [11.35, 0.572, 24.852], [6.053, 9.324, 22.893], [10.897, 3.297, 17.002], [8.624, 10.108, 17.596], [2.219, 4.067, 23.378], [3.659, 4.066, 24.905], [6.1, 7.572, 24.851], [10.055, 5.817, 24.478], [9.916, 3.355, 20.14], [8.91, 4.067, 24.907], [3.332, 2.317, 23.09], [6.197, 9.236, 20.718], [8.708, 7.538, 19.23], [2.026, 0.441, 21.255], [8.401, 1.955, 20.444], [3.594, 2.115, 20.167], [3.66, 0.566, 24.904], [7.146, 0.536, 21.279], [7.33, 6.047, 19.074], [10.036, 0.821, 20.916], [8.582, 2.319, 23.091], [4.804, 5.817, 24.479], [4.805, 9.316, 24.478], [7.469, 4.069, 23.379], [10.152, 0.201, 16.357], [11.403, 5.977, 20.666], [6.518, 2.218, 17.397], [3.332, 9.317, 23.09], [4.976, 7.387, 20.61], [7.436, 7.611, 21.212], [5.499, 3.341, 16.223], [1.786, 4.125, 21.215], [4.023, 7.475, 17.869], [2.517, 0.204, 16.898], [7.293, 3.959, 21.301], [2.246, 6.229, 19.243], [1.176, 2.231, 20.699], [2.218, 0.567, 23.379], [10.056, 2.318, 24.48], [11.35, 4.073, 24.848], [11.304, 2.324, 22.894], [10.091, 7.568, 20.799], [8.91, 7.567, 24.904], [2.22, 7.568, 23.376], [10.055, 9.317, 24.479], [3.659, 7.566, 24.902], [11.304, 9.326, 22.892], [11.303, 5.826, 22.893], [11.103, 9.44, 20.701], [7.247, 9.228, 19.046], [9.906, 9.383, 19.062], [3.286, 0.546, 18.888], [3.332, 5.816, 23.09], [9.581, 3.994, 18.231], [7.469, 7.567, 23.378], [8.012, 3.774, 17.154], [7.469, 0.567, 23.378], [10.082, 5.856, 18.869], [8.582, 5.816, 23.092], [11.351, 7.572, 24.849], [2.081, 9.213, 19.205], [4.805, 2.316, 24.48], [6.054, 2.323, 22.896], [6.1, 4.071, 24.851], [6.1, 0.569, 24.85], [6.053, 5.826, 22.894], [8.666, 1.524, 18.542], [5.39, 9.243, 16.576], [4.804, 1.126, 17.776], [1.069, 1.389, 16.654], [1.481, 1.911, 14.982], [1.489, 1.703, 18.734], [3.404, 7.765, 19.537], [1.044, 8.026, 16.906], [8.961, 2.471, 14.838], [6.47, 2.42, 19.467], [4.142, 1.566, 14.877], [0.888, 8.953, 12.41], [6.46, 5.895, 16.552], [3.338, 4.154, 17.97], [4.789, 4.601, 20.425], [8.638, 8.104, 17.204]]}, "run_times": ["melt and quench of 2 cells with the learned potential PET-MAD, 64 runs (160 atoms): 2,134 to 6,205 s each on 4 vCPUs (AMD EPYC, Intel Xeon).", "r²SCAN relaxation, 126 runs (160 atoms): 122 to 906 s each on 16 vCPUs (AMD EPYC, Intel Xeon).", "HSE06 single point, 4 runs (160 atoms): 405 to 897 s each on 16 vCPUs (AMD EPYC, Intel Xeon)."]}